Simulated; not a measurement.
{"formula": "Ba2NbO4", "space_group": "P2_1/c", "property": "band gap and magnetic moments under pressure", "method": {"name": "r²SCAN, from cells of slightly less and more volume with the shape and atoms relaxed, at 0 K", "program": "dft", "known_error": "In our tests of r²SCAN on nine mostly stiff crystals without moments, the gap's dE/d ln V was on average 1.0 eV from the measured one and its dE/dP 7 meV per GPa, though a soft crystal's error per GPa can be many times that, and those tests say nothing of a magnet's slopes."}, "notes": ["The remaining notes are on the crystal's structure and ground state.", "r²SCAN can choose the wrong magnetic order, or give one to a crystal that really has none."], "caution": "Some of these results are doubtful; see the notes after them.", "values": {"gap_slope_with_pressure_meV_per_GPa": null, "gap_slope_with_log_volume_eV": null, "least_direct_gap_slope_with_log_volume_eV": null, "log_moment_slope_with_log_volume": 0.97, "hydrostatic_bulk_modulus_GPa": 50.4}, "structure": {"cell": {"a": 6.056, "b": 7.525, "c": 12.807, "beta": 117.18}, "sites": [["Ba", "4e", 0.0148, 0.0159, 0.2736], ["Ba", "4e", 0.3352, 0.1784, 0.0865], ["Nb", "4e", 0.3265, 0.6969, 0.0742], ["O", "4e", 0.1093, 0.6723, 0.6103], ["O", "4e", 0.191, 0.7379, 0.4083], ["O", "4e", 0.3579, 0.2088, 0.8818], ["O", "4e", 0.4086, 0.5057, 0.184]], "relaxed_in": "r²SCAN", "starting_structure": "a guess, made by putting other elements into another crystal's structure, and relaxing or resizing it with learned potentials"}, "ground_state": {"method": "r²SCAN", "program": "dft", "energy_above_hull_meV_per_atom": 91, "band_gap_eV": 0.87, "magnetic_order": "antiferromagnetic", "kind_of_order_is_decided_in_this_method": false}, "notes_on_the_results": {"notes": ["With 2% less and more volume (steps of 0.02 in ln V), and the shape and atoms relaxed, in the same magnetic order, the pressure changes by +1.03 and −0.98 GPa, which is a bulk modulus of 50.4 GPa. Each 1% of volume changes a by 0.61%, b by 0.45% and c by −0.10%, and the angles too.", "The r²SCAN gap changes by +7 meV when squeezed and by +4 meV when stretched. Those make no single slope. The squeezed side alone gives a dE/d ln V of −0.37 eV and the stretched side 0.19, and neither counts as a result.", "The least direct gap changes by +22 meV when squeezed and by −7 meV when stretched. Those make no single slope. The squeezed side alone gives a dE/d ln V of −1.12 eV and the stretched side −0.37, and neither counts as a result.", "The integral of the spin density's size, which is 0.10 μB per atom, changes by −1.69% when squeezed and by +2.20% when stretched, so d ln m/d ln V is 0.97.", "Its elastic constants didn't settle whether the structure is mechanically stable, and these results are for it with its symmetry kept.", "The remaining notes are on the crystal's structure and ground state.", "Another structure of this formula, one from Alexandria in space group I4/mmm, lies 86 meV per atom below the crystal.", "Where a spin is spread over several atoms, as here, the gap in r²SCAN was typically about half of HSE06's in our tests."]}, "run_times": {"this_property": ["r²SCAN relaxation in a fixed cell, 9 runs (28 atoms, 72 k-points, spin-polarised): from 60 s (1 step) to 4.5 min (6 steps) on 16 vCPUs, summing to 26 min.", "r²SCAN single point with band energies, 3 runs (28 atoms, 72 k-points, bands at 41 k-points, spin-polarised): 58 to 68 s each on 16 vCPUs (AMD EPYC), summing to 3.2 min.", "Together these used 7.7 vCPU-hours."]}}